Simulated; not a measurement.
{"property": "hyperfine couplings of a paramagnetic defect, as ESR and ENDOR would see them", "host": "rutile SnO₂", "formula": "SnO2", "defect": "Ta on a site of Sn next to Zn on a site of Sn", "symbol": "Ta_Sn–Zn_Sn", "charge": 1, "spin_S": "1", "method": "Every coupling is calculated by DFT, and not measured, in the plane-wave PAW program VASP 6.6.1 (a patched build), with the tensors as in Szász, Hornos, Marsman and Gali (Phys. Rev. B 88, 075202). Each is under its method's name: the screened hybrid HSE06; DD-PBE0, an unscreened hybrid with a share of 1/ε∞ = 0.243 of exact exchange (with ε∞ from r²SCAN in our DFT code); the meta-GGA r²SCAN; or the GGA PBEsol. With less exact exchange a trapped carrier tends to spread further. The cell has 120 sites, on r²SCAN's lattice from our DFT code, with the Γ point alone, a cutoff of 400 eV and the PAW files O, Sn_d_GW, Ta_sv_GW and Zn_GW. The starting structure and the spin came from an earlier search over sites, shapes and spins, in r²SCAN and HSE06 in our DFT code. HSE06 relaxed it at that spin, aiming at forces under 0.05 eV/Å. Each method was then made self-consistent at that one structure and spin, from HSE06's orbitals. The contact term includes VASP's perturbative term for the core's polarisation at O, which VASP finds with a GGA's potential in every method. It leaves out the frozen core's polarisation at Sn, Ta and Zn. No quadrupole coupling is given for Ta, as the field gradient there depends too much on the PAW file or on spin–orbit coupling. No zero-field splitting is given, since this method can't give one for spins on heavier atoms or on separate anions. The calculation is scalar-relativistic, with no spin–orbit coupling, and so has no g shift and no orbital term. It has no vibrations either. Nuclear spins, moments and abundances are from EasySpin's table, after Stone (IAEA INDC(NDS)-0658 and 0650). For Zn the quadrupole moment is from Stone's later table (INDC(NDS)-0833).", "lab_check": "For nuclei other than transition-metal guests' own, the method passed its check against 73 measured couplings of 45 centres: HSE06's median error in a coupling's size was 7%, with 65 within 30%. DD-PBE0's was 7%, r²SCAN's 10% and PBEsol's 19%. HSE06's median error in 16 measured quadrupole couplings' sizes was 8%, and 58 of 71 centres had the point group of their source's model. Signs weren't checked, and many of the measured values were read from abstracts or from others' tables. Another 8 measured centres have no finished calculation.", "known_error": "In tests in HSE06 on a few centres, the largest coupling of the atom with the most spin changed by up to 7% in a cell twice as large (5 centres, in SiC, AlN, Si₃N₄ and HfO₂), by up to 3% with a higher cutoff and finer grids (9 centres), and by under 1% when relaxed further (10). In the first two of those tests, weaker couplings changed by up to 11% and 6%. All of those were at the Γ point. For five more centres in smaller cells of InGaZnO₄, In₂O₃ and ZnO, three of them at a mean-value point, the higher cutoff and finer grids changed none by over 4%. In narrower gaps the spin reaches further, and the errors are larger: for Se⁺ in Si, in PBEsol, 512 sites on a mesh changed the nearest Si's coupling by about 20%, and a weaker one by over a factor of two. Each PAW file was tested on a few small radicals or free ions, against all-electron X2C in PySCF in the same functional, with the coupling's operator by our own code. Each isotope below has VASP's error in a for the worst test with s-like spin, and for the worst with pure p or d spin, whose a comes from polarisation alone, where there was such a test. Those errors are percentages of the all-electron HSE06 value, and a positive one lies on the side away from zero. With p or d spin, much of r²SCAN's and PBEsol's difference from HSE06 in a is this error in the core's treatment, so b and the atoms' spins compare the functionals more fairly. The field gradients weren't tested in that way. Quadrupole couplings of B, Zn, Ga, Ge and In may be somewhat off. Searching 61 defects again, with three times the random moves, found a lower state at 7 of their 183 stable charges (4%).", "definitions": "Couplings are for H = S·A·I, with the state's whole spin S, and include the sign of the isotope's magnetic moment. The isotropic part a is the contact term. The axial part b is half of the dipolar principal value of largest size, so an axial tensor has a + 2b along its axis and a − b across it. At g = 2, 28.0 MHz splits a line by 1 mT. Vzz is the electric field gradient's principal value of largest size, and η is |Vxx − Vyy|/|Vzz|. In the methods other than HSE06, b and Vzz are from the principal values whose axes lie nearest to HSE06's. An atom's spin is the net spin, in electrons, of all the space that is nearer to it than to any other atom, so a vacancy's is shared among its neighbours. The parts by angular momentum are those within its PAW sphere, which misses much of a diffuse orbital and can take in some of a neighbour's. Places are in Å from the defect's middle. They and the axes are in the Cartesian frame of the primitive cell below. A small v is a vacancy.", "notes": ["In PBEsol a level is partly filled, or a filled one lies above an empty one, so there the state isn't a gapped ground state at this spin.", "No a is given in r²SCAN for Ta. In the other methods it may be well off too, through the PAW file. "], "structure_in_HSE06": {"in_words": "One Ta lies on a 6-fold site of Sn, with 6 O at 1.86 to 2.09 Å. One Zn lies 0.37 Å from a 6-fold site of Sn, with 6 O at 1.94 to 2.45 Å. Those two atoms are 3.12 Å apart.", "atoms_as_element_x_y_z_spin": ["Ta -0.04 0.19 -1.55 0.00", "Zn 0.04 -0.19 1.55 0.00", "O -0.98 1.13 -0.25 0.00", "O 0.93 -0.76 -0.19 0.01", "O -1.55 -1.30 1.55 0.01", "O 0.95 -0.75 3.21 0.01", "O -1.45 -1.26 -1.65 0.00", "O 1.42 1.62 -1.64 0.00", "O -0.93 1.08 -3.19 0.00", "O 0.88 -0.72 -3.19 0.00", "O 1.35 1.60 1.54 0.93", "O -0.97 1.11 3.18 0.93"]}, "spin_on_all_atoms_by_element": {"HSE06": {"O": 2.04, "Sn": -0.03, "Ta": 0.0, "Zn": 0.0}, "DD-PBE0": {"O": 2.03, "Sn": -0.03, "Ta": 0.0, "Zn": 0.0}, "r²SCAN": {"O": 2.03, "Sn": -0.04, "Ta": 0.0, "Zn": 0.01}, "PBEsol": {"O": 2.03, "Sn": -0.05, "Ta": 0.0, "Zn": 0.02}}, "isotopes": {"⁶⁷Zn": {"I": "5/2", "γ/2π_MHz/T": 2.669, "Q_barn": 0.122, "natural_abundance_percent": 4.1, "tests_on_radicals": {"with s-like spin": {"all_electron_a_in_HSE06_MHz": 577, "VASP's_error_percent": {"HSE06": -2, "r²SCAN": -1, "PBEsol": 0}}, "VASP's_error_in_b_in_HSE06_percent": 3}}, "¹⁸¹Ta": {"I": "7/2", "γ/2π_MHz/T": 5.163, "Q_barn": 3.17, "natural_abundance_percent": 99.988, "tests_on_radicals": {"with pure d spin": {"all_electron_a_in_HSE06_MHz": -978, "VASP's_error_percent": {"HSE06": 28, "r²SCAN": 41, "PBEsol": 19}}}}, "¹⁷O": {"I": "5/2", "γ/2π_MHz/T": -5.774, "Q_barn": -0.0256, "natural_abundance_percent": 0.038, "tests_on_radicals": {"with s-like spin": {"all_electron_a_in_HSE06_MHz": -275, "VASP's_error_percent": {"HSE06": 3, "r²SCAN": 15, "PBEsol": 6}}, "with pure p spin": {"all_electron_a_in_HSE06_MHz": -58.8, "VASP's_error_percent": {"HSE06": 5, "r²SCAN": 69, "PBEsol": 19}}, "VASP's_error_in_b_in_HSE06_percent": 2}}, "¹¹⁹Sn": {"I": "1/2", "γ/2π_MHz/T": -15.966, "natural_abundance_percent": 8.59, "tests_on_radicals": {"with s-like spin": {"all_electron_a_in_HSE06_MHz": -4108, "VASP's_error_percent": {"HSE06": -2, "r²SCAN": -3, "PBEsol": 4}}, "with pure p spin": {"all_electron_a_in_HSE06_MHz": -1134, "VASP's_error_percent": {"HSE06": -9, "r²SCAN": -22, "PBEsol": 8}}, "VASP's_error_in_b_in_HSE06_percent": 0}}}, "about_the_shells": "No symmetry was imposed on the runs. The approximate point group has those of the crystal's operations that keep the nearby atoms within 0.07 Å (0.2 Å in a flexible network, if its bonds match), and the main spins and their couplings within 15%, in HSE06 or on a mesh if one was run. Spins and tensors are averaged over it, since the supercell and its k-point often have less symmetry than the defect. Where they split like nuclei by more than that, the group found is too low. A shell is the nuclei of one element that lie about as far from the defect's middle and whose principal values match within about 5% of the largest, by symmetry or by chance. Its values are their mean, and its place, neighbours and axis are those of one of them. Only the defect's own atoms, those with the most spin and the most strongly coupled are given, and none that lies nearly as close to the defect's image in the next cell. The values are for one frozen structure, whose spin can be gathered on fewer atoms than ESR finds. A real centre that hops or tunnels between like distortions shows their average, and one on another of the host's sites may differ.", "approximate_point_group": "C1", "shells": [{"nucleus": "⁶⁷Zn", "count": 1, "role": "the defect's own", "place_Å": "0.04 -0.19 1.55", "from_the_nearest_atom_with_the_most_spin_Å": 2.31, "neighbours": "4 O at 1.94 to 2.22 Å", "spin_on_each_atom": {"HSE06": -0.004, "DD-PBE0": -0.003, "r²SCAN": 0.006, "PBEsol": 0.016}, "spin_in_its_sphere_in_HSE06": {"s": -0.003, "p": -0.005, "d": 0.006}, "isotropic_a_MHz": {"HSE06": -6.82, "DD-PBE0": -6.81, "r²SCAN": -8.69, "PBEsol": -8.16}, "axial_b_MHz": {"HSE06": 0.35, "DD-PBE0": 0.36, "r²SCAN": 0.8, "PBEsol": 1.04}, "principal_values_in_HSE06_MHz": [-7.35, -7.0, -6.12], "axis_of_b_in_HSE06": "0.89 0.42 -0.17", "quadrupole_coupling_eQVzz/h_MHz": {"HSE06": 18.5, "DD-PBE0": 18.5, "r²SCAN": 16.2, "PBEsol": 14.0}, "η_in_HSE06": 0.37}, {"nucleus": "¹⁸¹Ta", "count": 1, "role": "the defect's own", "place_Å": "-0.04 0.19 -1.55", "from_the_nearest_atom_with_the_most_spin_Å": 4.9, "neighbours": "6 O at 1.86 to 2.09 Å", "spin_on_each_atom": {"HSE06": -0.002, "DD-PBE0": -0.002, "r²SCAN": -0.002, "PBEsol": -0.003}, "spin_in_its_sphere_in_HSE06": {"s": -0.001, "d": -0.002}, "isotropic_a_MHz": {"HSE06": -0.39, "DD-PBE0": -0.21, "PBEsol": -1.97}, "axial_b_MHz": {"HSE06": -0.07, "DD-PBE0": -0.07, "r²SCAN": -0.09, "PBEsol": -0.09}, "principal_values_in_HSE06_MHz": [-0.54, -0.37, -0.28], "axis_of_b_in_HSE06": "0.42 0.86 -0.28"}, {"nucleus": "¹⁷O", "count": 1, "role": "the one with the most spin in HSE06", "place_Å": "-0.97 1.11 3.18", "neighbours": "2 Sn at 2.15 to 2.16 Å and 1 Zn at 2.31 Å", "spin_on_each_atom": {"HSE06": 0.931, "DD-PBE0": 0.93, "r²SCAN": 0.842, "PBEsol": 0.603}, "spin_in_its_sphere_in_HSE06": {"s": 0.013, "p": 0.733}, "isotropic_a_MHz": {"HSE06": -25.1, "DD-PBE0": -25.0, "r²SCAN": -49.3, "PBEsol": -10.8}, "core's_part_of_a_in_HSE06_MHz": 58.0, "axial_b_MHz": {"HSE06": -67.2, "DD-PBE0": -67.2, "r²SCAN": -61.7, "PBEsol": -42.5}, "principal_values_in_HSE06_MHz": [-160, 42.3, 41.8], "axis_of_b_in_HSE06": "0.70 0.71 0.01", "quadrupole_coupling_eQVzz/h_MHz": {"HSE06": -14.2, "DD-PBE0": -14.2, "r²SCAN": -12.4, "PBEsol": -6.26}, "η_in_HSE06": 0.36}, {"nucleus": "¹⁷O", "count": 1, "place_Å": "1.35 1.60 1.54", "from_the_nearest_atom_with_the_most_spin_Å": 2.88, "neighbours": "2 Sn at 2.19 to 2.21 Å and 1 Zn at 2.22 Å", "spin_on_each_atom": {"HSE06": 0.93, "DD-PBE0": 0.928, "r²SCAN": 0.818, "PBEsol": 0.562}, "spin_in_its_sphere_in_HSE06": {"s": 0.013, "p": 0.735}, "isotropic_a_MHz": {"HSE06": -25.3, "DD-PBE0": -25.1, "r²SCAN": -48.1, "PBEsol": -10.5}, "core's_part_of_a_in_HSE06_MHz": 58.4, "axial_b_MHz": {"HSE06": -66.7, "DD-PBE0": -66.6, "r²SCAN": -59.2, "PBEsol": -36.6}, "principal_values_in_HSE06_MHz": [-159, 42.3, 40.5], "axis_of_b_in_HSE06": "-0.69 0.73 -0.03", "quadrupole_coupling_eQVzz/h_MHz": {"HSE06": -13.7, "DD-PBE0": -13.7, "r²SCAN": -11.4, "PBEsol": -4.39}, "η_in_HSE06": 0.06}, {"nucleus": "¹¹⁹Sn", "count": 1, "place_Å": "2.40 2.61 -0.10", "from_the_nearest_atom_with_the_most_spin_Å": 4.93, "neighbours": "6 O at 2.02 to 2.19 Å", "spin_on_each_atom": {"HSE06": -0.007, "DD-PBE0": -0.007, "r²SCAN": -0.007, "PBEsol": -0.006}, "spin_in_its_sphere_in_HSE06": {"s": -0.004, "p": -0.007, "d": -0.002, "f": 0.001}, "isotropic_a_MHz": {"HSE06": 69.6, "DD-PBE0": 69.4, "r²SCAN": 79.5, "PBEsol": 97.6}, "axial_b_MHz": {"HSE06": 3.07, "DD-PBE0": 3.03, "r²SCAN": 2.87, "PBEsol": 1.64}, "principal_values_in_HSE06_MHz": [75.7, 67.9, 65.1], "axis_of_b_in_HSE06": "-0.55 -0.53 0.65"}, {"nucleus": "¹¹⁹Sn", "count": 2, "place_Å": "-2.49 2.63 3.14", "from_the_nearest_atom_with_the_most_spin_Å": 2.15, "neighbours": "6 O at 2.01 to 2.15 Å", "spin_on_each_atom": {"HSE06": -0.006, "DD-PBE0": -0.006, "r²SCAN": -0.007, "PBEsol": -0.006}, "spin_in_its_sphere_in_HSE06": {"s": -0.004, "p": -0.007, "d": -0.002, "f": 0.001}, "isotropic_a_MHz": {"HSE06": 69.1, "DD-PBE0": 68.8, "r²SCAN": 78.1, "PBEsol": 94.6}, "axial_b_MHz": {"HSE06": 2.93, "DD-PBE0": 2.89, "r²SCAN": 2.92, "PBEsol": 2.19}, "principal_values_in_HSE06_MHz": [75.0, 67.3, 65.0], "axis_of_b_in_HSE06": "-0.68 0.73 -0.06"}, {"nucleus": "¹¹⁹Sn", "count": 1, "place_Å": "2.41 2.60 3.20", "from_the_nearest_atom_with_the_most_spin_Å": 3.69, "neighbours": "6 O at 2.02 to 2.21 Å", "spin_on_each_atom": {"HSE06": -0.007, "DD-PBE0": -0.007, "r²SCAN": -0.008, "PBEsol": -0.006}, "spin_in_its_sphere_in_HSE06": {"s": -0.003, "p": -0.007, "d": -0.003, "f": 0.001}, "isotropic_a_MHz": {"HSE06": 60.3, "DD-PBE0": 60.2, "r²SCAN": 65.4, "PBEsol": 85.5}, "axial_b_MHz": {"HSE06": 3.09, "DD-PBE0": 3.06, "r²SCAN": 3.08, "PBEsol": 2.29}, "principal_values_in_HSE06_MHz": [66.5, 58.5, 55.9], "axis_of_b_in_HSE06": "0.49 0.55 0.68"}, {"nucleus": "¹¹⁹Sn", "count": 1, "place_Å": "2.36 -2.20 3.16", "from_the_nearest_atom_with_the_most_spin_Å": 4.7, "neighbours": "6 O at 2.03 to 2.07 Å", "spin_on_each_atom": {"HSE06": -0.001, "DD-PBE0": -0.001, "r²SCAN": -0.001, "PBEsol": -0.001}, "isotropic_a_MHz": {"HSE06": 11.5, "DD-PBE0": 11.4, "r²SCAN": 22.3, "PBEsol": 28.5}, "axial_b_MHz": {"HSE06": 0.19, "DD-PBE0": 0.19, "r²SCAN": 0.17, "PBEsol": -0.12}, "principal_values_in_HSE06_MHz": [11.8, 11.4, 11.1], "axis_of_b_in_HSE06": "0.85 -0.47 -0.23"}], "agreement_between_methods": {"about": "Each is against HSE06. The overlap is 1 − Σ|s − s′|/Σ(|s| + |s′|) over all atoms, and is 1 where their spins are the same. The counts and the mean are over the shells above that have a principal value of 5 MHz or more in HSE06, and the mean is of the changes' sizes, in the principal value whose axis lies nearest to that of HSE06's largest. DD-PBE0 has nearly HSE06's share of exact exchange in this host, so their agreement is little test.", "DD-PBE0": {"overlap_of_the_atoms'_spins": 1.0, "shells_with_the_same_sign_of_a": "7 of 7", "same_strongest_shell": true, "mean_change_in_the_largest_principal_value_percent": 0}, "r²SCAN": {"overlap_of_the_atoms'_spins": 0.9, "shells_with_the_same_sign_of_a": "7 of 7", "same_strongest_shell": true, "mean_change_in_the_largest_principal_value_percent": 25}, "PBEsol": {"overlap_of_the_atoms'_spins": 0.66, "shells_with_the_same_sign_of_a": "7 of 7", "same_strongest_shell": false, "mean_change_in_the_largest_principal_value_percent": 47}}, "host_crystal": {"space_group": "P4_2/mnm", "primitive_cell_Å": ["0.0000 0.0000 3.2007", "4.7596 0.0000 0.0000", "0.0000 4.7596 0.0000"], "supercell_matrix": [[-2, 2, -1], [2, -1, -2], [-2, -2, 1]], "nearest_image_Å": 12.4}, "run_times": ["a rough start in PBEsol or PBEsol+U, an HSE06 relaxation, and the couplings in HSE06 and then in the three other methods, in VASP (120 atoms): 6,351 s on 16 vCPUs (AMD EPYC)."]}